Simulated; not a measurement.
{"formula": "Ba2Pt3CuZn4", "space_group": "P-4m2", "property": "relaxed structure and formation energy", "method": {"name": "r²SCAN", "program": "our DFT code", "known_error": "On alloys and other crystals with few anions or none in our tests, it missed measured formation enthalpies by 0.05 eV per atom and volumes by 1.5% on average. Its competing phases and elements may have used any of our builds. Put on one zero, their energies agreed within 0.13 meV per atom in nine of ten, but about one magnetic run in fifty ended in another state."}, "notes": ["A learned potential took the relaxation's first steps, and DFT finished it. No distortion of lower symmetry was looked for, except any that an order of spins or orbitals brings, so the crystal may be unstable against one.", "The values with spin–orbit coupling rest on a further run, with no atom moved. All the others leave it out. In our tests on six compounds, our DFT code and VASP differed by 0.01 eV per atom on average in the coupling's effect on the formation energy.", "The hull is built from a list of measured and predicted phases of these elements, in the same method. Most of those were relaxed by a learned potential and then loosely by DFT, which in a few left the potential's cell as it was.", "In our tests the cohesive energies of 22 transition metals missed by 0.4 eV per atom on average, and a compound carries its elements' errors in proportion.", "The states at the Fermi level are averaged over about 0.1 eV.", "A label such as Pt1 counts that element's sites, in the structure's order.", "The formation energy is relative to bcc Ba, fcc Pt, fcc Cu and hcp Zn.", "Our list of phases has no other structure of this formula, so none was compared."], "structure": {"cell": {"a": 4.48, "c": 10.272}, "sites": [["Ba", "2g", 0, 0.5, 0.2461], ["Pt", "1a", 0, 0, 0], ["Pt", "2g", 0, 0.5, 0.6275], ["Cu", "1b", 0.5, 0.5, 0], ["Zn", "1c", 0.5, 0.5, 0.5], ["Zn", "1d", 0, 0, 0.5], ["Zn", "2g", 0, 0.5, 0.8814]], "relaxed_in": "r²SCAN", "before_relaxation": {"source": "a calculated one from the Alexandria database", "space_group": "P-4m2", "cell": {"a": 4.546, "c": 10.356}, "sites": [["Ba", "2g", 0, 0.5, 0.2459], ["Pt", "1a", 0, 0, 0], ["Pt", "2g", 0, 0.5, 0.6278], ["Cu", "1b", 0.5, 0.5, 0], ["Zn", "1c", 0.5, 0.5, 0.5], ["Zn", "1d", 0, 0, 0.5], ["Zn", "2g", 0, 0.5, 0.8823]]}}, "values": {"formation_energy_eV_per_atom": -0.571, "energy_above_hull_meV_per_atom": 49, "cohesive_energy_eV_per_atom": 3.66, "band_gap_eV": 0.0, "states_at_fermi_level_per_eV_per_atom": 0.36, "unenhanced_sommerfeld_coefficient_mJ_per_K2_per_mol_of_atoms": 0.84, "density_g_per_cm3": 9.54, "volume_Å3_per_atom": 20.62, "magnetic_order": "none", "formation_energy_with_spin_orbit_eV_per_atom": -0.542, "band_gap_with_spin_orbit_eV": 0.0, "states_at_fermi_level_with_spin_orbit_per_eV_per_atom": 0.37, "dimensions_of_bonding": 3, "is_polar": false, "nearest_neighbours_Å": {"Cu–Zn": 2.55, "Pt–Zn": 2.55, "Ba–Pt": 3.38}, "neighbours": {"Ba": "6 Pt (2 at 3.38 and 4 at 3.42 Å), 2 Cu at 3.38 Å and 8 Zn (4 at 3.43 and 4 at 3.44 Å)", "Pt1": "4 Zn at 2.55 Å, 4 Cu at 3.17 Å and 4 Ba at 3.38 Å", "Pt2": "5 Zn (4 at 2.59 and 1 at 2.61 Å) and 4 Ba at 3.42 Å", "Cu": "4 Zn at 2.55 Å, 4 Pt at 3.17 Å and 4 Ba at 3.38 Å", "Zn1 and Zn2": "4 Pt at 2.59 Å, 4 Zn at 3.17 Å and 4 Ba at 3.44 Å", "Zn3": "3 Pt (2 at 2.55 and 1 at 2.61 Å), 2 Cu at 2.55 Å and 4 Ba at 3.43 Å"}, "lowest_mixture_of_other_formulas": [{"formula": "BaPt2Zn3", "space_group": "Cmcm", "share_of_atoms": 0.6, "formation_energy_eV_per_atom": -0.664, "structure_is_from": "Alexandria"}, {"formula": "BaPtZn", "space_group": "P6_3/mmc", "share_of_atoms": 0.3, "formation_energy_eV_per_atom": -0.738, "structure_is_from": "OQMD"}, {"formula": "Cu", "share_of_atoms": 0.1}], "energy_above_that_mixture_meV_per_atom": 49}, "notes_on_the_results": {"notes": ["No lower state came from starting with parallel spins."]}, "run_times": {"relaxation_and_ground_state": ["The learned potential PET-MAD, first guess at the structure, which DFT may not use (10 atoms): 12 s on 4 vCPUs (AMD EPYC).", "Our DFT code, r²SCAN single point, 5 runs (10 atoms): from 12 s (192 k-points, light settings) to 28 s (432 k-points) on 4 vCPUs (AMD EPYC), summing to 1.8 min.", "Our DFT code, r²SCAN relaxation (10 atoms, 196 k-points, 5 steps): 14 s on 16 vCPUs (AMD EPYC).", "Our DFT code, r²SCAN single point with band energies (10 atoms, 216 k-points, bands at 121 k-points): 33 s on 16 vCPUs (AMD EPYC).", "Our DFT code, r²SCAN single point with density of states (10 atoms, 147 k-points, 1,176-point k-mesh for the density of states): 15 s on 16 vCPUs (AMD EPYC).", "Our DFT code, r²SCAN+SOC single point with density of states (10 atoms, 147 k-points, 1,176-point k-mesh for the density of states): 67 s on 16 vCPUs (AMD EPYC).", "Together these used 43 vCPU-minutes."]}}